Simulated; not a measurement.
{"formula": "Ca2WO5", "space_group": "C2", "property": "electric field gradients and quadrupole couplings", "method": {"name": "r²SCAN", "program": "dft", "known_error": "In our tests on 74 crystals, 83 quadrupole couplings of various elements lay typically 10% from the measured ones, and within 25% four times in five, though small ones can be far off."}, "notes": ["The gradients are for atoms at rest. Vzz is the tensor's principal value of largest size. A coupling is the size of eQVzz/h, for the isotope's tabulated quadrupole moment Q (Stone, IAEA, INDC(NDS)-0833, 2021). A site's number counts its element's sites in the structure's order.", "Spin–orbit coupling is left out, which can move the gradients at and beside W. In our tests it moved some heavy elements' by next to nothing, and Bi's in Bi₂Se₃ by over half.", "We haven't compared a gradient at W with measurement, so the known error doesn't cover it.", "The remaining notes are on the crystal's structure and ground state.", "In a wide-gap oxide of Ti, V, Nb, Ta, Mo or W, the gap in r²SCAN is typically 0 to 15% below the measured edge of absorption, by our tests."], "caution": "The crystal's structure or ground state is in some doubt; see the notes after the results.", "values": {"sites": {"Ca": {"Vzz_1e21_V_per_m2": 2.69, "asymmetry": 0.73, "isotope": "43Ca", "quadrupole_coupling_size_MHz": 2.66, "highest_NQR_line_MHz": 0.536}, "W": {"Vzz_1e21_V_per_m2": 54.6, "asymmetry": 0.38}, "O1": {"Vzz_1e21_V_per_m2": -4.25, "asymmetry": 0.46, "Vzz_axis": "at 90° to its shortest bond (to W)", "isotope": "17O", "quadrupole_coupling_size_MHz": 2.63, "highest_NQR_line_MHz": 0.76}, "O2": {"Vzz_1e21_V_per_m2": 2.39, "asymmetry": 0.16, "Vzz_axis": "at 42° to its shortest bond (to W)", "isotope": "17O", "quadrupole_coupling_size_MHz": 1.48, "highest_NQR_line_MHz": 0.442}, "O3": {"Vzz_1e21_V_per_m2": 2.43, "asymmetry": 0.77, "Vzz_axis": "at 39° to its shortest bond (to W)", "isotope": "17O", "quadrupole_coupling_size_MHz": 1.5, "highest_NQR_line_MHz": 0.413}}}, "structure": {"cell": {"a": 10.57, "b": 4.236, "c": 6.498, "beta": 124.25}, "sites": [["Ca", "4c", 0.1922, 0, 0.7394], ["W", "2a", 0, 0.0603, 0], ["O", "2a", 0, 0.4826, 0], ["O", "4c", 0.0452, 0.9809, 0.3191], ["O", "4c", 0.2107, -0.0008, 0.125]], "relaxed_in": "r²SCAN", "starting_structure": "a calculated one from the Alexandria database"}, "ground_state": {"method": "r²SCAN", "program": "dft", "energy_above_hull_meV_per_atom": 71, "magnetic_order": "none"}, "notes_on_the_results": {"notes": ["By Löwdin's projections, O1's p orbital along the axis of Vzz holds 1.69 electrons, and the two across it 1.59 each on average; O2's p orbital along the axis of Vzz holds 1.61 electrons, and the two across it 1.68 each on average; O3's p orbital along the axis of Vzz holds 1.62 electrons, and the two across it 1.69 each on average. These counts move charge from anions to cations, so they compare only between sites with like neighbours, and to about 0.03 electron. In our tests an imbalance of under 0.2 electron followed the gradient poorly.", "The remaining notes are on the crystal's structure and ground state.", "Another structure of this formula, one from the Materials Project in space group P2_1/c, lies 29 meV per atom below the crystal."]}, "run_times": {"this_property": ["r²SCAN single point with electric field gradients (8 atoms, 360 k-points): 19 s on 4 vCPUs (AMD EPYC).", "r²SCAN single point (8 atoms, 360 k-points): 24 s on 4 vCPUs (AMD EPYC).", "Together these used 2.9 vCPU-minutes."]}}